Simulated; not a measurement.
{"formula": "IrPtZn4Ge2", "space_group": "P-6m2", "property": "electric field gradients and quadrupole couplings", "method": {"name": "r²SCAN", "program": "dft", "known_error": "These runs use's own PAW data, which differ from the ground state's."}, "notes": ["The gradients are for atoms at rest. Vzz is the tensor's principal value of largest size. A coupling is the size of eQVzz/h, for the isotope's tabulated quadrupole moment Q (Stone, IAEA, INDC(NDS)-0833, 2021). A site's number counts its element's sites in the structure's order.", "Spin–orbit coupling is left out, which can move the gradients at and beside Ir and Pt. In our tests it moved some heavy elements' by next to nothing, and Bi's in Bi₂Se₃ by over half.", "We haven't compared a gradient at Pt with measurement, so the known error doesn't cover it."], "caution": "Some of these results are doubtful; see the notes after them.", "values": {"sites": {"Ir": {"Vzz_1e21_V_per_m2": 2.23, "asymmetry": 0.0, "Vzz_axis": "along c (towards a neighbouring Zn)", "isotope": "191Ir", "quadrupole_coupling_size_MHz": 43.9, "highest_NQR_line_MHz": 22.0}, "Pt": {"Vzz_1e21_V_per_m2": 5.01, "asymmetry": 0.0}, "Zn1": {"Vzz_1e21_V_per_m2": -4.24, "asymmetry": 0.0, "isotope": "67Zn", "quadrupole_coupling_size_MHz": 12.5, "highest_NQR_line_MHz": 3.75}, "Zn2": {"Vzz_1e21_V_per_m2": -1.25, "asymmetry": 0.0, "isotope": "67Zn", "quadrupole_coupling_size_MHz": 3.69, "highest_NQR_line_MHz": 1.11}, "Ge1": {"Vzz_1e21_V_per_m2": 22.8, "asymmetry": 0.0, "isotope": "73Ge", "quadrupole_coupling_size_MHz": 108, "highest_NQR_line_MHz": 18.0}, "Ge2": {"Vzz_1e21_V_per_m2": 18.7, "asymmetry": 0.0, "isotope": "73Ge", "quadrupole_coupling_size_MHz": 88.8, "highest_NQR_line_MHz": 14.8}}}, "structure": {"cell": {"a": 4.217, "c": 8.105}, "sites": [["Ir", "1a", 0, 0, 0], ["Pt", "1d", "1/3", "2/3", 0.5], ["Zn", "2g", 0, 0, 0.3208], ["Zn", "2h", "1/3", "2/3", 0.172], ["Ge", "1e", "2/3", "1/3", 0], ["Ge", "1f", "2/3", "1/3", 0.5]], "relaxed_in": "r²SCAN", "starting_structure": "a calculated one from the Open Quantum Materials Database"}, "ground_state": {"method": "r²SCAN", "program": "dft", "energy_above_hull_meV_per_atom": 54, "magnetic_order": "none"}, "notes_on_the_results": {"notes": ["At Ir, a coarser mesh of k-points changes the gradient by 6%.", "By Löwdin's projections in the DFT code, Ir's d orbitals hold 8.38 electrons, and dxy + dx²−y² − (dxz + dyz)/2 − dz² is −0.03, with z along the axis of Vzz. These counts move charge from anions to cations, so they compare only between sites with like neighbours, and to about 0.03 electron. A positive imbalance makes Vzz more positive, but uneven p orbitals, which aren't counted, often outweigh it.", "The gradient at Pt is what is left of large parts that cancel.", "The gradient at Ir is less sure than the known error says.", "At Pt, Zn1, Zn2, Ge1 and Ge2, a coarser mesh of k-points may change the gradient by up to a quarter, or by 0.04 × 10²¹ V/m² where it is small."]}, "run_times": {"this_property": ["r²SCAN single point with electric field gradients (8 atoms, 3,610 k-points): 1.7 min on 4 vCPUs (Intel Xeon).", "r²SCAN single point with electric field gradients on a coarser k-mesh as a check (8 atoms, 1,800 k-points): 56 s on 4 vCPUs (Intel Xeon).", "r²SCAN single point (8 atoms, 864 k-points): 38 s on 4 vCPUs (Intel Xeon).", "Together these used 13 vCPU-minutes."]}}